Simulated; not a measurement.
{"formula": "In3AsTe3", "space_group": "Cm", "property": "surface energy and band edges", "of": {"face": "(1 0 0)", "terminations": ["half a plane of In, with 2 Te at 0.75 Å beneath it as cut", "half a plane of In, with Te at 2.41 Å beneath it as cut"]}, "method": {"name": "r²SCAN+rVV10 on a slab, with HSE06 for the band edges that are marked so", "program": "dft", "known_error": "We haven't tested such a face's values against measurement."}, "notes": ["The surface stress is rough: in our test on one face of a metal, it went from 0.8 to 1.9 N/m with the mesh and the thickness.", "The cut leaves half of one plane on each side, and a face that ends in a whole plane can have very different values.", "The cut breaks 4.6 In–Te (2.72 to 2.85 Å) and 1.5 In–As (2.66 Å) bonds per nm², for the two new faces together.", "The slab's two sides differ, so its energy and stress are their means, and any pair of numbers is in the order of the terminations.", "The slab is bare and stoichiometric. A learned potential (PET-OMat) chose its cut and starting positions, from which r²SCAN+rVV10 relaxed it, with its middle held. A reconstruction may have been missed.", "The remaining notes are on the crystal's structure and ground state.", "The ground state's two gaps alone don't show whether spin–orbit coupling has inverted the bands."], "caution": "Some of these results are doubtful; see the notes after them.", "values": {"mean_surface_energy_J_per_m2": 0.53, "ionisation_energy_eV": null, "electron_affinity_eV": null, "mean_tensile_surface_stress_averaged_over_directions_N_per_m": 0.5, "outer_atoms_move_out_from_slab_middle_A": [{"In": -0.69}, {"In": -0.37}]}, "structure": {"cell": {"a": 14.467, "b": 4.343, "c": 7.574, "beta": 99.51}, "sites": [["In", "2a", 0, 0, 0], ["In", "2a", 0.2426, 0, 0.774], ["In", "2a", 0.4942, 0, 0.5207], ["As", "2a", 0.4293, 0, 0.8245], ["Te", "2a", 0.1902, 0, 0.1027], ["Te", "2a", 0.6894, 0, 0.5347], ["Te", "2a", 0.9116, 0, 0.3126]], "relaxed_in": "r²SCAN+rVV10", "starting_structure": "a calculated one, made by putting other elements into a structure from the Materials Project or the Crystallography Open Database and relaxing it with the learned potential PET-OMat", "slab": {"atoms": 42, "thickness_A": 21.4, "surface_cell": {"a": 7.57, "b": 8.69, "gamma": 90.0}}}, "ground_state": {"method": "r²SCAN+rVV10", "program": "dft", "energy_above_hull_meV_per_atom": 9, "magnetic_order": "none"}, "notes_on_the_results": {"notes": ["Once relaxed, the slab seems to have an electric field inside, which tilts its levels from one face to the other. So its levels are unreliable, and aren't given as values.", "Relaxing forms new Te–Te bonds of 2.79 Å.", "It moves In atoms by up to 2.0 Å, so the values are of a face that has rearranged, and may no longer end as it was cut.", "The surface energy isn't converged with thickness: a thinner slab gives 0.59 J/m².", "The slab has next to no gap, because its faces have states of their own or charge passes between them. Moments or a larger reconstruction could open a gap and lower the energy.", "The surface stress isn't converged with thickness: a thinner slab gives 0.9 N/m.", "The values leave out spin–orbit coupling, which takes the crystal's gap from 0.11 to 0.06 eV, and can move both band edges. If it inverts the bands, the real face may have states that cross the gap.", "Another cut of this face, which the learned potential puts about as low or lower, wasn't calculated to the end or failed a check.", "The remaining notes are on the crystal's structure and ground state.", "In r²SCAN+rVV10, a gap as narrow as this crystal's is often half the real one, or less."]}, "run_times": {"this_property": ["The learned potential PET-OMat, first guess at the structure, which DFT may not use (7 atoms): 15 s on 4 vCPUs (AMD EPYC).", "The learned potential PET-OMat, screening and relaxations of candidate slabs, 4 runs (at most 128 atoms): from 56 s (1 face) to 4.3 min (14 faces) on 16 vCPUs, summing to 7.2 min.", "r²SCAN+rVV10 single point, 26 runs: from 15 s (14 atoms, 80 k-points) to 8.9 min (84 atoms, 32 k-points, cell with vacuum) on 16 vCPUs, summing to 54 min.", "r²SCAN+rVV10 single point, 5 runs (7 atoms): from 27 s (126 k-points) to 2.2 min (936 k-points) on 4 vCPUs, summing to 4.1 min.", "r²SCAN+rVV10 relaxation in a fixed cell, 8 runs (cell with vacuum): from 59 s (21 atoms, 18 k-points, 5 steps) to 9.9 min (42 atoms, 25 k-points, 16 steps) on 16 vCPUs (AMD EPYC), summing to 26 min.", "r²SCAN+rVV10 single point with band energies, 2 runs (cell with vacuum): 3.0 min (28 atoms, 78 k-points, bands at 24 k-points) and 4.7 min (42 atoms, 56 k-points, bands at 20 k-points) on 16 vCPUs (AMD EPYC).", "r²SCAN+rVV10 single point with band energies, 2 runs (7 atoms, bands at 1 k-point): 12 s (72 k-points) and 16 s (80 k-points) on 4 vCPUs (AMD EPYC).", "HSE06 single point with band energies, 2 runs (7 atoms, 72 k-points): 30 s (bands at 5 k-points) and 32 s (bands at 1 k-point) on 16 vCPUs (AMD EPYC).", "HSE06 single point, 2 runs (cell with vacuum): 21 min (21 atoms, 15 k-points) and 24 min (28 atoms, 9 k-points) on 16 vCPUs (AMD EPYC).", "Together these used 38 vCPU-hours.", "These runs were for 6 cuts of its faces together."]}}